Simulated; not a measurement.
{"formula": "BaPbSnCl6", "space_group": "P4_2nm", "property": "electric field gradients and quadrupole couplings", "method": {"name": "r²SCAN+rVV10", "program": "dft", "known_error": "In our tests on 74 crystals, 83 quadrupole couplings of various elements lay typically 10% from the measured ones, and within 25% four times in five, though small ones can be far off."}, "notes": ["The gradients are for atoms at rest. Vzz is the tensor's principal value of largest size. A coupling is the size of eQVzz/h, for the isotope's tabulated quadrupole moment Q (Stone, IAEA, INDC(NDS)-0833, 2021). A site's number counts its element's sites in the structure's order.", "Spin–orbit coupling is left out, which can move the gradients at and beside Pb and Sn. In our tests it moved some heavy elements' by next to nothing, and Bi's in Bi₂Se₃ by over half.", "We haven't compared a gradient at Pb with measurement, so the known error doesn't cover it.", "The remaining notes are on the crystal's structure and ground state.", "Without spin–orbit coupling, the gap in r²SCAN+rVV10 of a halide of Tl or Pb is typically about 10% too narrow.", "With spin–orbit coupling a gap in r²SCAN+rVV10 is usually too narrow, so it needn't be nearer the real one than the gap without."], "caution": "Some of these results are doubtful; see the notes after them.", "structure": {"cell": {"a": 6.766, "c": 13.503}, "sites": [["Ba", "2a", 0, 0, 0], ["Pb", "2a", 0, 0, 0.3319], ["Sn", "2a", 0, 0, 0.6676], ["Cl", "4c", 0.1854, 0.1854, 0.5021], ["Cl", "4c", 0.199, 0.199, 0.822], ["Cl", "4c", 0.2041, 0.2041, 0.1752]], "relaxed_in": "r²SCAN+rVV10", "starting_structure": "a calculated one from the Alexandria database"}, "values": {"sites": {"Ba": {"Vzz_1e21_V_per_m2": 5.98, "asymmetry": 0.12, "isotope": "137Ba", "quadrupole_coupling_size_MHz": 34.1, "highest_NQR_line_MHz": 17.1}, "Pb": {"Vzz_1e21_V_per_m2": -5.88, "asymmetry": 0.99}, "Sn": {"Vzz_1e21_V_per_m2": -2.1, "asymmetry": 0.94}, "Cl1": {"Vzz_1e21_V_per_m2": -5.21, "asymmetry": 0.68, "Vzz_axis": "at right angles to c", "isotope": "35Cl", "quadrupole_coupling_size_MHz": 10.3, "highest_NQR_line_MHz": 5.54}, "Cl2": {"Vzz_1e21_V_per_m2": 7.62, "asymmetry": 0.72, "Vzz_axis": "at 20° to its shortest bond (to Sn)", "isotope": "35Cl", "quadrupole_coupling_size_MHz": 15.0, "highest_NQR_line_MHz": 8.14}, "Cl3": {"Vzz_1e21_V_per_m2": 7.72, "asymmetry": 0.72, "Vzz_axis": "at 20° to its shortest bond (to Sn)", "isotope": "35Cl", "quadrupole_coupling_size_MHz": 15.3, "highest_NQR_line_MHz": 8.26}}}, "ground_state": {"method": "r²SCAN+rVV10", "program": "dft", "energy_above_hull_meV_per_atom": 109, "magnetic_order": "none"}, "notes_on_the_results": {"notes": ["By Löwdin's projections, Cl1's p orbital along the axis of Vzz holds 1.92 electrons, and the two across it 1.79 each on average; Cl2's p orbital along the axis of Vzz holds 1.72 electrons, and the two across it 1.88 each on average; Cl3's p orbital along the axis of Vzz holds 1.72 electrons, and the two across it 1.88 each on average. These counts move charge from anions to cations, so they compare only between sites with like neighbours, and to about 0.03 electron. In our tests an imbalance of under 0.2 electron followed the gradient poorly.", "Where the asymmetry is near 1, Vzz's sign and axis say little."]}, "run_times": {"this_property": ["r²SCAN+rVV10 single point with electric field gradients (18 atoms, 64 k-points): 36 s on 4 vCPUs (Intel Xeon).", "r²SCAN+rVV10 single point (18 atoms, 64 k-points): 52 s on 4 vCPUs (Intel Xeon).", "Together these used 5.9 vCPU-minutes."]}}